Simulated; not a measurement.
{"formula": "Pt2Al", "space_group": "Pnma", "property": "relaxed structure and formation energy", "method": {"name": "r²SCAN", "program": "our DFT code", "known_error": "On alloys and other crystals with few anions or none in our tests, it missed measured formation enthalpies by 0.05 eV per atom and volumes by 1.5% on average."}, "notes": ["A learned potential took the relaxation's first steps, and DFT finished it. No distortion of lower symmetry was looked for, except any that an order of spins or orbitals brings, so the crystal may be unstable against one.", "The values with spin–orbit coupling rest on a further run, with no atom moved. All the others leave it out. In our tests on six compounds, our DFT code and VASP differed by 0.01 eV per atom on average in the coupling's effect on the formation energy.", "The hull is built from a list of measured and predicted phases of these elements, in the same method. Most of those were relaxed by a learned potential and then loosely by DFT, which in a few left the potential's cell as it was.", "In our tests the cohesive energies of 22 transition metals missed by 0.4 eV per atom on average, and a compound carries its elements' errors in proportion.", "The states at the Fermi level are averaged over about 0.1 eV.", "A label such as Pt1 counts that element's sites, in the structure's order.", "The formation energy is relative to fcc Pt and fcc Al."], "values": {"formation_energy_eV_per_atom": -0.902, "energy_above_hull_meV_per_atom": 0, "cohesive_energy_eV_per_atom": 5.89, "band_gap_eV": 0.0, "states_at_fermi_level_per_eV_per_atom": 0.36, "unenhanced_sommerfeld_coefficient_mJ_per_K2_per_mol_of_atoms": 0.85, "density_g_per_cm3": 15.82, "volume_Å3_per_atom": 14.59, "magnetic_order": "none", "formation_energy_with_spin_orbit_eV_per_atom": -0.863, "band_gap_with_spin_orbit_eV": 0.0, "states_at_fermi_level_with_spin_orbit_per_eV_per_atom": 0.38, "dimensions_of_bonding": 3, "is_polar": false, "nearest_neighbours_Å": {"Pt–Al": 2.54}, "neighbours": {"Pt1": "5 Al (2 at 2.54, 1 at 2.60 and 2 at 2.90 Å) and 8 Pt at 2.79 to 3.04 Å", "Pt2": "5 Al at 2.56 to 2.89 Å and 8 Pt at 2.82 to 3.04 Å", "Al": "10 Pt at 2.54 to 2.90 Å"}, "shortest_distances_of_other_pairs_Å": {"Al–Al": 3.33}, "lowest_mixture_of_other_formulas": [{"formula": "Pt11Al5", "space_group": "P2/m", "share_of_atoms": 0.667, "formation_energy_eV_per_atom": -0.857, "structure_is_by_analogy": true}, {"formula": "Pt5Al3", "space_group": "Pbam", "share_of_atoms": 0.333, "formation_energy_eV_per_atom": -0.96, "structure_is_from": "the Materials Project"}], "energy_above_that_mixture_meV_per_atom": -11}, "measured": ["Measured on AlPt2 (Pmma): formation enthalpy -264 kJ/mol (quoted from the de Boer 1988 and Pretorius 1991 compilations).", "Measured on AlPt2 (Pmma): formation enthalpy -264 kJ/mol, or -0.9121 eV/atom (quoted from the de Boer 1988 and Pretorius 1991 compilations)."], "structure": {"cell": {"a": 5.419, "b": 4.07, "c": 7.94}, "sites": [["Pt", "4c", 0.0455, 0.25, 0.2092], ["Pt", "4c", 0.1594, 0.25, 0.5684], ["Al", "4c", 0.1893, 0.25, 0.8962]], "relaxed_in": "r²SCAN", "before_relaxation": {"source": "a calculated one from the Materials Project", "space_group": "Pnma", "cell": {"a": 5.413, "b": 4.077, "c": 7.944}, "sites": [["Pt", "4c", 0.0455, 0.25, 0.2094], ["Pt", "4c", 0.1588, 0.25, 0.5691], ["Al", "4c", 0.1881, 0.25, 0.8969]]}}, "notes_on_the_results": {"notes": ["Another structure of this formula, one from the Materials Project in space group Pmma, lies 3 meV per atom below the crystal, which counts as a tie, and has nearly the same volume.", "The relaxed crystal is itself among the listed phases, one from the Materials Project, and the Materials Project or the COD lists a sample in its space group.", "No lower state came from starting with parallel spins."]}, "run_times": {"relaxation_and_ground_state": ["Our DFT code, r²SCAN single point, 5 runs (12 atoms): from 14 s (500 k-points) to 86 s (180 k-points, spin-polarised, light settings) on 4 vCPUs, summing to 2.6 min.", "Our DFT code, r²SCAN relaxation (12 atoms, 210 k-points, 6 steps): 36 s on 16 vCPUs (AMD EPYC).", "Our DFT code, r²SCAN single point with band energies (12 atoms, 240 k-points, bands at 240 k-points): 15 s on 16 vCPUs (AMD EPYC).", "Our DFT code, r²SCAN single point with density of states (12 atoms, 108 k-points, 864-point k-mesh for the density of states): 5 s on 16 vCPUs (AMD EPYC).", "Our DFT code, r²SCAN+SOC single point with density of states (12 atoms, 108 k-points, 864-point k-mesh for the density of states): 2.5 min on 16 vCPUs (Intel Xeon).", "Together these used 65 vCPU-minutes."]}}